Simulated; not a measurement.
{"title": "The residual resistivity of Ta2N (anti-CdI2 type) with vacancies on sites of N, 6.1 for each 100 of all its sites, which is 18% of its N sites", "composition, at.%": {"Ta": 71.0, "N": 29.0}, "the perfect crystal": "Ta2N (anti-CdI2 type), P-3m1 (164)", "series": ["The residual resistivity of Ta2N (anti-CdI2 type) with vacancies on sites of N", "The residual resistivity of Ta2N (anti-CdI2 type) with defects, about 6 for each 100 of all the crystal's sites", "The residual resistivity of nitrides with vacancies on sites of N, about 6 for each 100 of all the crystal's sites"], "method": "The Kubo–Greenwood formula, summed by our own script on the levels and velocities of plane-wave PAW DFT in VASP 6.6.1, in r²SCAN, PBEsol and LDA, all on structures that PBEsol relaxed at 520 eV on 2×2×2 k-points. Each method has one self-consistent run on each cell, on 8 other inequivalent k-points, at 400 eV, with a Gaussian smearing of 0.1 eV and the PBE PAW datasets N and Ta. The runs have no spin, and no moments were tried. A periodic cell conducts perfectly by itself, so each one's conductivity, as a mean over directions, was summed with an added scattering rate η of 0.1 to 0.5 eV (a Lorentzian's half width), and fitted to 1/(ρ + aη) + cη. The result is the cells' mean ρ, and the extrapolation is our own. The atoms are at rest, so it leaves out phonons, as well as grain boundaries, surfaces, spin–orbit coupling and localisation beyond the cell.", "structures found by": "Three supercells of different shapes each had 132 Ta and 66 N sites. In each, 12 random N atoms were taken out. Each cell was shaken and relaxed on the learned potential PET-MAD, and PBEsol then relaxed its atoms and its cell. The disorder is frozen in, and wasn't annealed. We didn't calculate whether the crystal would hold so much, or would hold it in this form, so a real film may instead have other defects, clusters or a second phase.", "our tests": "We compared about 680 of our results with about 3 defects for each 100 sites, in PBEsol, with the dilute limit by another method and program, which they needn't match exactly. In hosts with ample carriers, about 530 defects with no spin gave a median of 0.99 times that limit, with four fifths between 0.78 and 1.22 times, and all between 0.3 and 2.5. Another 70 weak scatterers, whose limit is under 5 µΩ·cm, gave 0.8 to 2.3 times, and 34 that were run with spin 0.2 to 1.9. In semimetals and other hosts with few carriers, 46 gave 0.1 to 3.3 times. That leaves out the cases that we call unresolved and ten whose guests lay in another place, and no larger amount was compared. The functionals share these errors, so their spread is no bound on them.", "lab check": "This method narrowly passed its lab check on crystals. r²SCAN (or PBEsol, for three with moments) was off by a factor of 1.32 on average, where our limit for passing is 1.35, against the measured residual resistivities of 21 crystals with 2 to 26% of vacancies or solutes. It gave 0.6 to 1.3 times the measured value, but 3.5 times for one nitride whose perfect crystal is unstable. It put in the right order all ten pairs that differ only in amount, and whose measured values differ by over 20%. None had interstitials or exchanged atoms, and none was of NiAl, TiN, Ru, Mo, Rh or Ir.", "doubts": ["Some of these results are doubtful; see the notes after them."], "results": {"r²SCAN": {"the residual resistivity, in µΩ·cm": 77.6, "the same from each cell alone, µΩ·cm": [71.3, 72.5, 89.1], "the same from η of 0.2 to 0.6 eV, µΩ·cm": 81.4, "the same for the perfect crystal, which should give zero, µΩ·cm": 1.1, "states at the Fermi level, per eV and atom": 0.45, "the perfect crystal's states there": 0.37}, "PBEsol": {"the residual resistivity, in µΩ·cm": 79.2, "the same from each cell alone, µΩ·cm": [72.9, 70.1, 94.6], "the same from η of 0.2 to 0.6 eV, µΩ·cm": 82.6, "the same for the perfect crystal, which should give zero, µΩ·cm": 1.0, "states at the Fermi level, per eV and atom": 0.48, "the perfect crystal's states there": 0.37}, "LDA": {"the residual resistivity, in µΩ·cm": 78.9, "the same from each cell alone, µΩ·cm": [72.8, 69.3, 94.5], "the same from η of 0.2 to 0.6 eV, µΩ·cm": 82.3, "the same for the perfect crystal, which should give zero, µΩ·cm": 1.0, "states at the Fermi level, per eV and atom": 0.48, "the perfect crystal's states there": 0.38}}, "the methods' range, as % of their mean": 2, "the resistivity over the number of defects for each 100 of all the sites, µΩ·cm": {"r²SCAN": 13, "PBEsol": 13, "LDA": 13}, "each element's rough share of the states at the Fermi level within the atoms' spheres, in r²SCAN, %": {"Ta": 96, "N": 4}, "the relaxed cells, in PBEsol": {"density, g/cm³": 15.9, "the perfect crystal's density, g/cm³": 15.8, "swelling over the perfect crystal with as many sites, % by volume (unsure by 0.5 points or more)": -1.4, "the largest principal strain of any cell against the perfect crystal, at equal volumes, % (unsure by up to 2 points)": 4.2, "rms move of the atoms from their sites, Å": 0.11, "shortest and typical distance from an atom of the first element to the nearest of the second, Å": {"N–N": [2.96, 3.01], "N–Ta": [2.07, 2.13], "Ta–Ta": [2.77, 2.88]}}, "the first cell": {"vectors, Å": [[6.144, -5.343, 9.958], [9.222, 10.822, 0.07], [-7.145, 7.713, 9.459]], "atoms, Å": [["N", -7.11, 7.69, 9.45], ["N", -1.37, 2.6, 4.77], ["N", -1.07, 2.41, 14.54], ["N", -2.51, 5.08, 14.47], ["N", -4.09, 7.73, 9.52], ["N", 4.69, -2.66, 9.88], ["N", 3.13, 0.0, 4.96], ["N", 3.31, -0.14, 14.71], ["N", 1.74, 2.57, 9.75], ["N", 1.88, 2.51, 14.62], ["N", 0.18, 5.25, 4.8], ["N", 0.29, 5.2, 9.65], ["N", -1.12, 7.84, 9.59], ["N", -0.98, 7.73, 14.47], ["N", 7.75, -2.66, 9.93], ["N", 6.23, -0.04, 9.9], ["N", 4.68, 2.66, 4.96], ["N", 4.77, 2.62, 9.85], ["N", 4.84, 2.59, 14.69], ["N", 3.22, 5.32, 4.87], ["N", 3.26, 5.31, 9.77], ["N", 1.72, 7.98, 4.79], ["N", 2.02, 7.8, 14.56], ["N", -0.97, 13.12, 9.53], ["N", 9.3, -0.02, 9.95], ["N", 0.59, 10.41, 14.48], ["N", 7.8, 2.66, 9.88], ["N", 6.24, 5.35, 4.95], ["N", 6.28, 5.3, 9.82], ["N", 6.37, 5.24, 14.71], ["N", 4.74, 8.0, 4.86], ["N", 4.79, 7.95, 9.74], ["N", 5.01, 7.87, 14.63], ["N", 3.25, 10.65, 4.81], ["N", 3.4, 10.59, 9.66], ["N", 3.61, 10.5, 14.55], ["N", 2.05, 13.23, 9.59], ["N", 0.59, 15.85, 9.53], ["N", 10.84, 2.73, 9.95], ["N", 9.29, 5.4, 5.02], ["N", 9.33, 5.39, 9.89], ["N", 7.79, 8.08, 4.95], ["N", 7.82, 8.02, 9.82], ["N", 7.99, 7.93, 14.69], ["N", 6.29, 10.74, 4.87], ["N", 4.83, 13.38, 4.78], ["N", 5.05, 13.23, 9.66], ["N", 5.18, 13.16, 14.55], ["N", 3.62, 15.86, 9.6], ["N", 12.36, 5.43, 9.96], ["N", 10.83, 8.11, 5.01], ["N", 10.86, 8.09, 9.9], ["N", 9.32, 10.77, 4.94], ["N", 9.39, 10.73, 9.82], ["Ta", 0.01, 1.79, 1.2], ["Ta", 1.66, 0.81, 3.63], ["Ta", -1.37, 4.37, 6.02], ["Ta", 0.36, 3.43, 8.4], ["Ta", -1.34, 4.38, 10.83], ["Ta", 0.46, 3.29, 13.3], ["Ta", -1.09, 4.21, 15.8], ["Ta", 0.61, 3.24, 18.2], ["Ta", -2.65, 6.94, 10.85], ["Ta", -0.81, 5.86, 13.31], ["Ta", 4.61, -0.85, 6.25], ["Ta", 6.26, -1.81, 8.66], ["Ta", -4.13, 9.52, 10.78], ["Ta", 4.69, 0.87, 3.74], ["Ta", 4.62, -0.86, 11.11], ["Ta", 0.28, 3.43, 3.58], ["Ta", 3.04, 1.84, 6.16], ["Ta", 4.78, 0.83, 8.6], ["Ta", 3.19, 1.76, 11.05], ["Ta", 4.87, 0.76, 13.47], ["Ta", 3.31, 1.68, 15.9], ["Ta", -1.11, 6.05, 8.34], ["Ta", 1.66, 4.46, 6.1], ["Ta", 3.31, 3.46, 8.54], ["Ta", 1.69, 4.38, 10.98], ["Ta", 3.39, 3.39, 13.35], ["Ta", 1.75, 4.37, 15.79], ["Ta", -2.54, 8.59, 8.29], ["Ta", 0.16, 7.1, 6.01], ["Ta", 1.83, 6.1, 8.42], ["Ta", 0.25, 7.0, 10.91], ["Ta", 2.15, 5.96, 13.38], ["Ta", 0.49, 6.95, 15.8], ["Ta", 2.35, 5.83, 18.24], ["Ta", -1.23, 9.66, 10.8], ["Ta", 0.6, 8.61, 13.24], ["Ta", 6.16, 1.83, 6.25], ["Ta", 7.83, 0.85, 8.67], ["Ta", 4.64, 4.55, 1.32], ["Ta", 6.28, 3.56, 3.72], ["Ta", 7.75, -0.89, 11.16], ["Ta", 3.26, 3.53, 3.63], ["Ta", 6.24, 1.76, 11.11], ["Ta", 1.74, 6.16, 3.56], ["Ta", 4.68, 4.47, 6.17], ["Ta", 6.31, 3.52, 8.58], ["Ta", 4.72, 4.46, 11.06], ["Ta", 6.36, 3.48, 13.45], ["Ta", 4.67, 4.46, 15.89], ["Ta", 0.53, 8.65, 8.42], ["Ta", 3.19, 7.14, 6.1], ["Ta", 4.79, 6.17, 8.52], ["Ta", 3.07, 7.16, 10.93], ["Ta", 4.97, 6.1, 13.38], ["Ta", 3.45, 7.02, 15.88], ["Ta", -0.8, 11.24, 8.38], ["Ta", 1.69, 9.77, 6.05], ["Ta", 3.39, 8.85, 8.43], ["Ta", 1.67, 9.8, 10.83], ["Ta", 3.58, 8.72, 13.34], ["Ta", 2.06, 9.61, 15.8], ["Ta", 3.72, 8.61, 18.21], ["Ta", 0.49, 12.36, 10.86], ["Ta", 2.17, 11.33, 13.24], ["Ta", 6.18, 7.25, 1.3], ["Ta", 7.81, 6.27, 3.74], ["Ta", 9.3, 1.82, 11.17], ["Ta", 4.79, 6.23, 3.63], ["Ta", 7.73, 4.51, 6.23], ["Ta", 9.34, 3.58, 8.67], ["Ta", 7.78, 4.46, 11.1], ["Ta", 3.26, 8.86, 3.56], ["Ta", 6.23, 7.16, 6.16], ["Ta", 7.83, 6.21, 8.59], ["Ta", 6.24, 7.12, 11.03], ["Ta", 7.93, 6.14, 13.45], ["Ta", 6.43, 7.03, 15.93], ["Ta", 2.04, 11.47, 8.35], ["Ta", 4.74, 9.81, 6.08], ["Ta", 6.36, 8.81, 8.5], ["Ta", 4.75, 9.7, 10.99], ["Ta", 6.56, 8.73, 13.35], ["Ta", 5.06, 9.65, 15.86], ["Ta", 0.58, 14.06, 8.31], ["Ta", 3.29, 12.46, 6.02], ["Ta", 5.13, 11.39, 8.5], ["Ta", 3.49, 12.34, 10.9], ["Ta", 5.34, 11.29, 13.36], ["Ta", 3.64, 12.27, 15.78], ["Ta", 12.39, 3.64, 8.73], ["Ta", 2.06, 15.0, 10.84], ["Ta", 3.71, 14.0, 13.26], ["Ta", 7.72, 9.92, 1.3], ["Ta", 9.33, 8.96, 3.72], ["Ta", 10.82, 4.53, 11.19], ["Ta", 6.3, 8.93, 3.65], ["Ta", 9.27, 7.21, 6.24], ["Ta", 10.86, 6.29, 8.66], ["Ta", 9.27, 7.18, 11.11], ["Ta", 4.8, 11.56, 3.57], ["Ta", 7.74, 9.85, 6.17], ["Ta", 9.36, 8.92, 8.59], ["Ta", 7.67, 9.92, 10.96], ["Ta", 9.5, 8.8, 13.41], ["Ta", 7.9, 9.77, 15.86], ["Ta", 3.66, 14.07, 8.37], ["Ta", 6.26, 12.54, 6.09], ["Ta", 8.02, 11.51, 8.44], ["Ta", 6.42, 12.44, 11.04], ["Ta", 8.3, 11.37, 13.44], ["Ta", 6.64, 12.35, 15.86], ["Ta", 8.32, 11.37, 18.25], ["Ta", 4.69, 15.22, 5.97], ["Ta", -2.49, 3.2, 8.43], ["Ta", 5.05, 14.99, 10.93], ["Ta", 6.73, 14.06, 13.32], ["Ta", 12.3, 7.26, 6.32], ["Ta", 13.92, 6.33, 8.75], ["Ta", -5.62, 6.82, 10.76], ["Ta", -3.97, 5.88, 13.17], ["Ta", 12.35, 7.25, 11.18], ["Ta", 7.85, 11.63, 3.64], ["Ta", 1.56, -0.89, 6.16], ["Ta", 3.19, -1.84, 8.61], ["Ta", 10.76, 9.88, 11.14], ["Ta", 3.29, -1.9, 13.46], ["Ta", 0.05, 1.73, 6.1], ["Ta", 1.8, 0.74, 8.56], ["Ta", 0.04, 1.77, 10.89], ["Ta", 1.91, 0.71, 13.34], ["Ta", 0.36, 1.62, 15.86], ["Ta", -3.95, 5.84, 8.34]]}, "notes_on_the_results": {"doubts": ["A cell changed its shape by 4%, which a film's surroundings might not allow."]}, "run_times": ["relaxations with the learned potential PET-MAD, and not DFT, 4 runs (186 to 198 atoms): 29 to 41 s each on 4 vCPUs (Intel Xeon).", "PBEsol relaxation, in VASP, 5 runs (186 to 198 atoms): 1,680 to 4,365 s each on 32 vCPUs (AMD EPYC).", "r²SCAN single point with optical matrix elements, in VASP, 6 runs (186 to 198 atoms): 1,167 to 2,343 s each on 32 vCPUs (AMD EPYC, Intel Xeon).", "PBEsol single point with optical matrix elements, in VASP, 6 runs (186 to 198 atoms): 949 to 1,324 s each on 32 vCPUs (AMD EPYC, Intel Xeon).", "LDA single point with optical matrix elements, in VASP, 6 runs (186 to 198 atoms): 867 to 1,287 s each on 32 vCPUs (AMD EPYC, Intel Xeon)."]}